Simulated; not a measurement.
{"formula": "Ti2NiPdCu2Ga2", "space_group": "P-4m2", "property": "plasma frequency and Fermi velocity", "method": {"name": "r²SCAN", "program": "The DFT code and BoltzTraP2 26.3.1", "known_error": "In our tests on 28 metals, its plasma frequencies missed the measured ones by 13% in the median and were mostly too high, most of all in the magnets Fe and FeSn, at 1.7 and 2.6 times the measured."}, "notes": ["BoltzTraP2 interpolated the bands from 180 irreducible k-points. The sums over the Fermi surface are at 300 K, without spin–orbit coupling. The plasma frequency is Drude's, unscreened. All electrons are taken to have one mean free path λ, which isn't calculated. Correlations that make electrons heavier are left out."], "values": {"plasma_frequency_eV": 3.02, "rms_fermi_velocity_1e5_m_per_s": 3.45, "resistivity_times_mean_free_path_1e-16_ohm_m2": 19.2, "lowest_plasma_frequency_eV": 2.91, "highest_plasma_frequency_eV": 3.07, "resistivity_times_mean_free_path_along_best_axis_1e-16_ohm_m2": 18.5, "resistivity_times_mean_free_path_along_worst_axis_1e-16_ohm_m2": 20.7}, "structure": {"cell": {"a": 4.187, "c": 6.149}, "sites": [["Ti", "2g", 0, 0.5, 0.2367], ["Ni", "1a", 0, 0, 0], ["Pd", "1c", 0.5, 0.5, 0.5], ["Cu", "1b", 0.5, 0.5, 0], ["Cu", "1d", 0, 0, 0.5], ["Ga", "2g", 0, 0.5, 0.7611]], "relaxed_in": "r²SCAN", "starting_structure": "a calculated one from the Open Quantum Materials Database"}, "ground_state": {"method": "r²SCAN", "program": "dft", "energy_above_hull_meV_per_atom": 16, "magnetic_order": "none"}, "notes_on_the_results": {"notes": ["The plasma frequency is 3.07 eV in the ab plane and 2.91 along c, with a root mean square of 3.02. On their own k-mesh, these sums have 0.40 states per eV and atom at the Fermi level.", "The resistivity times λ is 18.5 × 10⁻¹⁶ Ω m² in the ab plane and 20.7 along c, with a harmonic mean of 19.2."]}, "run_times": {"this_property": ["r²SCAN single point with band energies, 2 runs (8 atoms, 392 k-points): 19 s (bands at 75 k-points) and 27 s (bands at 180 k-points) on 4 vCPUs (AMD EPYC).", "r²SCAN single point with band energies (8 atoms, 392 k-points, bands at 320 k-points): 12 s on 16 vCPUs (AMD EPYC).", "BoltzTraP2, band interpolation and Boltzmann transport, 2 runs (8 atoms, 6 bands): 4 s (180 irreducible k-points) and 5 s (75 irreducible k-points) on 4 vCPUs (AMD EPYC).", "Together these used 6.9 vCPU-minutes."]}}